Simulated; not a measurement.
{"formula": "Na4U3NpN8", "space_group": "R-3m", "property": "magnetic ordering temperature, exchange couplings and magnons", "method": {"name": "r²SCAN linear response, with a classical Monte Carlo", "program": "The DFT code and UppASD 6.0.2", "known_error": "Our tests had too few crystals with such spins to give its error."}, "notes": ["These values belong to the calculated collinear order, which may well not be the real one, and another order would have others.", "Because of the f moments of Np and U, none of the figures below is given as a value.", "The spins are turned slightly, with all the electrons free to relax, and the energy is mapped on E = −Σ J e·e over pairs of unit vectors, so a positive J favours parallel spins.", "The response is on a k-mesh of 60 points, with 332 empty bands and a smearing of 0.05 eV.", "The Curie–Weiss temperature is much rougher than an ordering temperature, and can have the wrong sign where couplings compete.", "The remaining notes are on the crystal's structure and ground state.", "A partly filled 5f shell has several states in r²SCAN, and a calculation can end in one that is up to 0.1 eV per atom above the lowest, with another gap and another ranking of the magnetic orders. In our tests against measurement, r²SCAN bound U₂N₃ too strongly, by 0.12 to 0.15 eV per atom, though it had UN's formation energy right.", "The ground state's moments on uranium and neptunium are the spins alone, without the orbital moments that spin–orbit coupling brings. The real moments on uranium and neptunium, and their order, may be quite different, or they may vanish.", "r²SCAN puts the filled 5f levels of uranium and neptunium too high and the empty ones too low, so the real gap may be much wider than r²SCAN's.", "The ground state's two gaps alone don't show whether spin–orbit coupling has inverted the bands.", "With spin–orbit coupling a gap in r²SCAN is usually too narrow, unless the bands are inverted, so it needn't be nearer the real one than the gap without.", "r²SCAN can choose the wrong magnetic order, or give one to a crystal that really has none."], "caution": "Some of these results are doubtful; see the notes after them.", "values": {"curie_temperature_K": null}, "structure": {"cell": {"a": 7.035, "c": 16.824}, "sites": [["Na", "3a", 0, 0, 0], ["Na", "9e", 0.5, 0, 0], ["U", "9d", 0.5, 0, 0.5], ["Np", "3b", 0, 0, 0.5], ["N", "6c", 0, 0, 0.2288], ["N", "18h", 0.1604, 0.8396, 0.1059]], "relaxed_in": "r²SCAN", "starting_structure": "a calculated one from the Alexandria database"}, "ground_state": {"method": "r²SCAN", "program": "dft", "energy_above_hull_meV_per_atom": 0, "magnetic_order": "ferromagnetic", "kind_of_order_is_decided_in_this_method": false}, "notes_on_the_results": {"notes": ["In this calculation it is an insulator, with a gap of 0.34 eV. That is judged on a k-mesh, between whose points so narrow a gap may close. Its spins are U 1.03 and Np 2.93 μB, with what they induce around them. The moment on U (0.11 μB) counts as induced, and not as a spin. Spin–orbit coupling is left out, and the functional describes the f moments of Np and U badly, so what follows may be far from the truth.", "The chief couplings in meV, each with the first atom's number of such neighbours: U–U −3.8 (2 at 3.52 Å), −0.6 (2 at 5.96 Å); U–Np +8.0 (2 at 3.52 Å), +0.23 (2 at 6.09 Å); Np–Np +1.0 (2 at 7.03 Å), 0.0 (4 at 7.03 Å).", "All of one atom's couplings add up to: U +8.42, Np +35.6 meV. The model fades them out between 7 and 14 Å, and each sum is of the faded ones, though the chief couplings are given whole.", "Cooled in UppASD, the model ends in another collinear order, 0.35 meV per spin below this order. That gain is 3.8% of the cooled state's energy. In that state the U–U pairs at 5.96 Å that are parallel in this order have a mean cosine of −1.00, and the U–U pairs at 6.92 Å that are parallel in this order have a mean cosine of −1.00.", "In a classical Monte Carlo (UppASD) the cooled state orders at 32 K, against 83 K in mean field. That state isn't the collinear order that was calculated. In one direction its order has next to no stiffness, since its layers or chains are hardly coupled or since couplings cancel, and a lone layer or chain of such spins never quite orders. So the Monte Carlo's figure is only an estimate: the temperature at which the order spreads across the finite sample that was simulated, or across one of its layers. Whether and where the real crystal orders would depend on its anisotropy and on quantum fluctuations, which are left out. The Curie–Weiss temperature is +74 K for these classical spins.", "With the same couplings, quantum spins that all had one S would have mean-field and Curie–Weiss temperatures (S + 1)/S times as large as these classical ones. But the model's moments differ in size, and if the real spins do too, no such factor holds.", "The remaining notes are on the crystal's structure and ground state.", "A distortion to a lower symmetry strains the crystal by up to 0.3% and shifts atoms by up to 0.06 Å, which is averaged out in the structure that is given."]}, "run_times": {"this_property": ["r²SCAN single point (32 atoms, 36 k-points, spin-polarised, light settings): 2.0 min on 16 vCPUs (Intel Xeon).", "r²SCAN single point with exchange couplings (32 atoms, 60 k-points, spin-polarised): 34 min on 16 vCPUs (Intel Xeon).", "UppASD, classical Heisenberg Monte Carlo temperature scan with the model's ground state (6 spins and 432 couplings per cell, supercells of some thousands of spins): 18 s on 16 vCPUs (Intel Xeon).", "Together these used 9.6 vCPU-hours."]}}